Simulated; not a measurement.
{"formula": "Sr2Mg3Zn4", "space_group": "Cmce", "property": "orbital make-up of the electronic states", "method": {"name": "r²SCAN, with Löwdin's projections of the states", "program": "our DFT code", "known_error": "In our tests on 61 crystals, our DFT code and VASP agreed within 0.05 eV on a centre and 1 point on a share nine times in ten, but another choice of orbitals often changes a share by 10 to 60% of itself, and typically moves a centre by 0.1 eV, or by 0.3 for an early metal's d and 0.7 for a metal's p."}, "notes": ["Our DFT code projects the states on free atoms' orbitals, made orthogonal by Löwdin's method, and our own script averages over energy, so counts and shares are approximate.", "A shell's centre is the mean energy of the middle 80% of its filled states, over all its element's atoms, and its marks are the means around their 10% and 90% points. Its count includes its share of the bonds, so a formally empty shell has one too.", "In our tests against measurement (in arXiv:1505.05245 and arXiv:2007.11150), r²SCAN put the d states of Zn and Cd 1.6 to 3.2 eV too high.", "Energies are from the Fermi level, and states are counted down to −17 eV. A shell may have gaps between its marks, so its centre is a mean and needn't be a level. Weight in a distant band can pull a mark far out, and the centre too.", "Densities of states are of both spins, and are converged to about 5%, except beside narrow peaks and in dips. Those at the Fermi level are averaged over about 0.1 eV, so beside a steep edge they take in its tail.", "The empty d shell of Sr is projected on for the shares, and not for the counts.", "The d shell of Sr is wide enough to take in part of the neighbours' states, so its weight at the Fermi level can be too high."], "caution": "Some of these results are doubtful; see the notes after them.", "values": {"filled_shells": {"Zn 3d": {"electrons_per_atom": 10.0, "centre_eV": -7.34, "lower_mark_eV": -7.6, "upper_mark_eV": -7.1}}, "states_at_the_fermi_level_per_eV_per_atom": 0.47, "mean_states_per_eV_per_atom_in_ranges_from_the_fermi_level": {"−1.5 to 0 eV": 0.46, "−0.3 to 0 eV": 0.51, "0 to 0.3 eV": 0.45, "0 to 1.5 eV": 0.47}, "shares_at_the_fermi_level_percent": {"Sr 4d": 38, "the rest": 61}, "states_at_the_fermi_level_per_eV_per_atom_of_its_element": {"Sr 4d": 0.8, "Zn 3d": 0.005}}, "structure": {"cell": {"a": 6.328, "b": 17.596, "c": 7.637}, "sites": [["Sr", "8f", 0, 0.1008, 0.4003], ["Mg", "4a", 0, 0, 0], ["Mg", "8e", 0.25, 0.2643, 0.25], ["Zn", "8e", 0.25, 0.4263, 0.25], ["Zn", "8f", 0, 0.1592, 0.9897]], "relaxed_in": "r²SCAN", "starting_structure": "a calculated one from the Alexandria database"}, "ground_state": {"method": "r²SCAN", "program": "our DFT code", "energy_above_hull_meV_per_atom": 71, "magnetic_order": "none"}, "notes_on_the_results": {"notes": ["Within 1.5 eV of the Fermi level the density of states, per eV and atom and averaged over about 0.1 eV, is highest (0.54) at +1.10 eV. Within 1.5 eV of the Fermi level it is lowest (0.37) at +0.75 eV.", "The rest of the states lies in shells that aren't named, such as most elements' outer s, or in no orbital, as between the atoms. At the Fermi level it is so large that the named shells are a poor description. Most metals' empty p shells aren't projected on, so their neighbours' counts and shares take in part of that weight."]}, "run_times": {"this_property": ["Our DFT code, r²SCAN single point with density of states, 2 runs (18 atoms, 180 k-points, 1,089-point k-mesh for the density of states): 99 s to 2.4 min each on 16 vCPUs (Intel Xeon).", "Of these, the runs added for the analysis of the shells (methods run: r²SCAN) used 26 vCPU-minutes.", "Of these, the runs added for the analysis of the Fermi level (methods run: r²SCAN) used 39 vCPU-minutes.", "A calculation may also rest on runs that weren't added for it."]}}